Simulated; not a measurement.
{"formula": "RhPt", "space_group": "I4_1/amd", "property": "Bader charges", "method": {"name": "r²SCAN, with Bader's analysis of the density", "program": "our DFT code", "known_error": "In our tests on over 100 crystals, our DFT code's and VASP's mean charges of an element differed by 0.01 e in the median, and by about 0.3 e at most, in perchlorates, where our DFT code's match a calculation with all the electrons."}, "notes": ["A Bader charge is not an oxidation state: in a salt it's usually smaller, and in an alloy it also counts how the atoms share the space.", "Our own script averages the atoms' charges, and gives any maximum of the density on a bond between two like atoms of a non-metal or metalloid to those atoms.", "Electrons between the atoms, as in an electride, count as an atom's unless the density has a maximum there.", "The values leave out spin–orbit coupling."], "values": {"mean_charges_e": {"Rh": 0.19, "Pt": -0.19}, "mean_basin_volumes_Å3": {"Rh": 13.5, "Pt": 15.5}}, "structure": {"origin_choice": 2, "cell": {"a": 3.867, "c": 7.756}, "sites": [["Rh", "4a", 0, 0.75, 0.125], ["Pt", "4b", 0, 0.25, 0.375]], "relaxed_in": "r²SCAN", "starting_structure": "a calculated one from the Open Quantum Materials Database"}, "ground_state": {"method": "r²SCAN", "program": "our DFT code", "energy_above_hull_meV_per_atom": 0, "magnetic_order": "none"}, "run_times": {"this_property": ["Our DFT code, r²SCAN single point with Bader charges (4 atoms, 3,456 k-points): 11 s on 4 vCPUs (Intel Xeon)."]}}